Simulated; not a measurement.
{"formula": "SrSnO3", "space_group": "P2_1/c", "property": "electric field gradients and quadrupole couplings", "method": {"name": "r²SCAN", "program": "dft", "known_error": "In our tests on 74 crystals, 83 quadrupole couplings of various elements lay typically 10% from the measured ones, and within 25% four times in five, though small ones can be far off."}, "notes": ["The gradients are for atoms at rest. Vzz is the tensor's principal value of largest size. A coupling is the size of eQVzz/h, for the isotope's tabulated quadrupole moment Q (Stone, IAEA, INDC(NDS)-0833, 2021). A site's number counts its element's sites in the structure's order.", "Spin–orbit coupling is left out, which can move the gradients at and beside Sn. In our tests it moved some heavy elements' by next to nothing, and Bi's in Bi₂Se₃ by over half.", "The remaining notes are on the crystal's structure and ground state.", "The gap in r²SCAN is typically 20 to 30% too narrow, by our tests."], "caution": "Some of these results are doubtful; see the notes after them.", "values": {"sites": {"Sr": {"Vzz_1e21_V_per_m2": -9.53, "asymmetry": 0.91, "isotope": "87Sr", "quadrupole_coupling_size_MHz": 70.3, "highest_NQR_line_MHz": 10.9}, "Sn": {"Vzz_1e21_V_per_m2": -14.4, "asymmetry": 0.66}, "O1": {"Vzz_1e21_V_per_m2": 7.79, "asymmetry": 0.31, "Vzz_axis": "towards a neighbouring Sn", "isotope": "17O", "quadrupole_coupling_size_MHz": 4.82, "highest_NQR_line_MHz": 1.42}, "O2": {"Vzz_1e21_V_per_m2": -6.11, "asymmetry": 0.88, "Vzz_axis": "at 90° to its shortest bond (to Sn)", "isotope": "17O", "quadrupole_coupling_size_MHz": 3.78, "highest_NQR_line_MHz": 1.02}, "O3": {"Vzz_1e21_V_per_m2": -6.96, "asymmetry": 0.32, "Vzz_axis": "at 86° to its shortest bond (to Sn)", "isotope": "17O", "quadrupole_coupling_size_MHz": 4.31, "highest_NQR_line_MHz": 1.27}}}, "measured": ["Measured on SrSnO3 (Pnma): field gradient asymmetry 0.73 (for Sr, by nuclear magnetic resonance).", "Measured on SrSnO3 (Pnma): quadrupole coupling 31.6 MHz (for Sr, for ⁸⁷Sr, by nuclear magnetic resonance)."], "structure": {"cell": {"a": 7.359, "b": 5.479, "c": 7.537, "beta": 113.3}, "sites": [["Sr", "4e", 0.1224, 0.2505, 0.1364], ["Sn", "4e", 0.4095, 0.7399, 0.3827], ["O", "4e", 0.1282, 0.6806, 0.7192], ["O", "4e", 0.3194, 0.0876, 0.9605], ["O", "4e", 0.4356, 0.5621, 0.1379]], "relaxed_in": "r²SCAN", "starting_structure": "a calculated one from the Alexandria database"}, "ground_state": {"method": "r²SCAN", "program": "dft", "energy_above_hull_meV_per_atom": 76, "magnetic_order": "none"}, "notes_on_the_results": {"notes": ["By Löwdin's projections, O1's p orbital along the axis of Vzz holds 1.55 electrons, and the two across it 1.75 each on average; O2's p orbital along the axis of Vzz holds 1.80 electrons, and the two across it 1.63 each on average; O3's p orbital along the axis of Vzz holds 1.81 electrons, and the two across it 1.62 each on average. These counts move charge from anions to cations, so they compare only between sites with like neighbours, and to about 0.03 electron. In our tests an imbalance of under 0.2 electron followed the gradient poorly.", "Where the asymmetry is near 1, Vzz's sign and axis say little.", "The remaining notes are on the crystal's structure and ground state.", "The crystal lies 76 meV per atom above another structure of this formula, a measured one (COD 9014162) in space group Pnma."]}, "run_times": {"this_property": ["r²SCAN single point with electric field gradients (20 atoms, 150 k-points): 13 s on 16 vCPUs (AMD EPYC).", "r²SCAN single point (20 atoms, 150 k-points): 13 s on 16 vCPUs (Intel Xeon).", "Together these used 6.9 vCPU-minutes."]}}